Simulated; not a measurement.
{"formula": "WSi2", "space_group": "P6_222", "property": "quasiparticle band gap", "method": {"name": "G₀W₀ from HSE06, without phonons or spin–orbit coupling, but for the values that name the coupling", "program": "dft", "known_error": "In our tests on six crystals whose gaps in r²SCAN are too narrow to start from, G₀W₀ from HSE06 without spin–orbit coupling was 0.1 to 0.5 eV wider than the measured gap."}, "notes": ["Those differ slightly, which adds to the error of any difference between the runs, and can by itself fail a check.", "For the gap with spin–orbit coupling, each band edge is moved as the coupling moves it in r²SCAN.", "The DFT code gives the quasiparticle levels, and our own scripts extrapolate them in plane waves and k-points and interpolate them onto a denser mesh of k-points.", "The remaining notes are on the crystal's structure and ground state.", "A real form can lie above another if it is made at high pressure or temperature. DFT can also misrank two forms, as r²SCAN puts rutile above anatase, and hcp Co above bcc."], "values": {"band_gap_eV": 0.31, "gap_type": "indirect", "valence_top_at": "L", "conduction_bottom_at": "M", "least_direct_gap_eV": 0.95, "least_direct_gap_at": "M", "numerical_error_eV": 0.06, "quasiparticle_weight_at_valence_top": 0.79, "quasiparticle_weight_at_conduction_bottom": 0.8, "gap_between_the_same_states_in_HSE06_eV": 0.43, "gap_between_the_same_states_with_bare_exchange_eV": 4.1, "band_gap_with_spin_orbit_eV": 0.29, "least_direct_gap_with_spin_orbit_eV": 0.92}, "measured": ["Measured on WSi2 (hexagonal, P6222): band gap 0.4 eV (film, from temperature dependence of resistivity, resistivity versus temperature).", "Measured on WSi2 (hexagonal, P6222): band gap 0.4 eV (film, thermal gap from intrinsic region above 800 K, metastable phase, sheet resistivity vs temperature).", "Measured on WSi2 (hexagonal, P6222): band gap 0.4 eV (film, resistivity vs temperature)."], "structure": {"cell": {"a": 4.58, "c": 6.609}, "sites": [["W", "3c", 0.5, 0, 0], ["Si", "6i", 0.1636, 0.3272, 0]], "relaxed_in": "r²SCAN", "starting_structure": "a calculated one from the Materials Project"}, "ground_state": {"method": "r²SCAN", "program": "dft", "energy_above_hull_meV_per_atom": 72, "band_gap_eV": 0.12, "band_gap_with_spin_orbit_eV": 0.1, "magnetic_order": "none"}, "notes_on_the_results": {"notes": ["On 144 k-points, with the screening and the empty bands cut off at 100 eV, G₀W₀'s gap is an unconverged 0.20 eV. Extrapolating the mesh, from 75 and 144 points, changes that by 0.00 eV. Extrapolating the basis, by runs with harder PAW files and cutoffs of up to 260 eV on a coarser mesh, and by a remainder that is fitted to higher cutoffs in small cells, changes it by +0.10 eV. The numerical error is about ±0.06 eV, mostly from the basis.", "The remaining notes are on the crystal's structure and ground state.", "The crystal lies 72 meV per atom above another structure of this formula, a measured one (COD 1532195) in space group I4/mmm."]}, "run_times": {"this_property": ["G₀W₀@HSE06 quasiparticle energies with their ground state, 2 runs (9 atoms, 306 bands, 100 eV screening cutoff): 15 s (2×2×2 k-mesh) and 69 s (75 k-points) on 4 vCPUs (AMD EPYC).", "G₀W₀@HSE06 quasiparticle energies with their ground state (9 atoms, 144 k-points, 306 bands, 100 eV screening cutoff): 41 s on 16 vCPUs (AMD EPYC).", "G₀W₀@HSE06 quasiparticle energies with their ground state, 3 runs (9 atoms, 2×2×2 k-mesh): from 57 s (347 bands, 105 eV screening cutoff) to 5.2 min (1,197 bands, 260 eV screening cutoff) on 16 vCPUs (AMD EPYC), summing to 8.2 min.", "r²SCAN single point with band energies, 2 runs (9 atoms, 245 k-points): 7 s (bands at 1 k-point) and 8 s (bands at 24 k-points) on 4 vCPUs (AMD EPYC).", "r²SCAN+SOC single point with band energies (9 atoms, 144 k-points, with a search for the band edges over many further k-points): 9 s on 16 vCPUs (AMD EPYC).", "Together these used 2.5 vCPU-hours."]}}